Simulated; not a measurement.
{"formula": "RbTl4I5", "space_group": "Immm", "property": "refractive index and optical absorption", "method": {"name": "r²SCAN+rVV10 by independent particles, moved to HSE06's gap, without excitons, local fields, phonons or spin–orbit coupling", "program": "dft", "known_error": "In our tests on 54 crystals with direct gaps over 1.2 eV, it missed the refractive index measured below the gap by 3% on average, while Abbe numbers were about a quarter too high, and absorption near the edge was often only half the measured."}, "notes": ["If p, d or f levels of Tl and I form a band edge, spin–orbit coupling mixes them, which can brighten a weak or forbidden transition, though not one that parity forbids, and can shrink the spread between polarisations.", "The onsets share the error of HSE06's gap. In our tests on ten halides of Tl or Pb, HSE06 without spin–orbit coupling missed the measured gap by 0.3 eV on average, either way.", "In our tests on five halides of Tl or Pb, HSE06's gap with the coupling was 0.4 to 1.0 eV narrower than the measured one.", "Coordinates of k are in the reciprocal axes of the conventional cell.", "The remaining notes are on the crystal's structure and ground state.", "Without spin–orbit coupling, the gap in r²SCAN+rVV10 of a halide of Tl or Pb is typically about 10% too narrow.", "With spin–orbit coupling a gap in r²SCAN+rVV10 is usually too narrow, so it needn't be nearer the real one than the gap without."], "caution": "Some of these results are doubtful; see the notes after them.", "values": {"refractive_index_at_long_wavelengths": 2.23, "electronic_permittivity": 4.99, "refractive_index_at_589_nm": 2.39, "refractive_index_at_589_nm_by_polarisation": {"along a": 2.38, "along b": 2.4, "along c": 2.37}, "birefringence_at_long_wavelengths": 0.016, "birefringence_at_589_nm": 0.03, "abbe_number": 10, "onset_of_direct_absorption_at_1_per_μm_eV": 3.07, "onset_above_band_gap_eV": 0.06, "onset_of_direct_absorption_at_10_per_μm_eV": 3.68, "direct_absorption_at_589_nm_per_μm": 0, "efficiency_of_an_ideal_solar_cell_0.5_μm_thick_by_direct_absorption_percent": 3.7}, "structure": {"cell": {"a": 4.963, "b": 7.017, "c": 24.852}, "sites": [["Rb", "2a", 0, 0, 0], ["Tl", "4i", 0, 0, 0.2032], ["Tl", "4i", 0, 0, 0.3996], ["I", "2d", 0.5, 0, 0.5], ["I", "4j", 0.5, 0, 0.1053], ["I", "4j", 0.5, 0, 0.3019]], "relaxed_in": "r²SCAN+rVV10", "starting_structure": "a calculated one from the Alexandria database"}, "ground_state": {"method": "r²SCAN+rVV10", "program": "dft", "energy_above_hull_meV_per_atom": 20, "magnetic_order": "none"}, "notes_on_the_results": {"notes": ["Every transition is moved up by 0.35 eV, which makes the least direct gap 3.02 eV, as in HSE06. That is also its band gap, to within 0.02 eV.", "The transition across r²SCAN+rVV10's least direct gap, at a point near k = (0, 0.5, 0), is weak: its Kane energy 2|p|²/m is 0.61 eV, as a mean over polarisations (0.00 along a, 0.00 along b and 1.8 along c). The first transition at that point whose mean Kane energy is 1 eV or more lies 0.20 eV higher.", "Some polarisation reaches 1 per μm at 3.03 eV, and at 3.11 eV all of them do, a spread of 0.08 eV. By axis, it is first reached at 3.11 eV along a, 3.07 eV along b and 3.03 eV along c.", "Up to 10 eV, the mean ε₂, smoothed by 0.1 eV, has peaks of 13 at 4.7 eV and 3.3 at 8.6 eV.", "Sunlight (AM1.5G) offers 1.8 mA/cm² above the band gap of 3.01 eV, of which a film 500 nm thick on a mirror, with no reflection at its front, absorbs 1.5. With only the radiative loss of a perfect absorber with that gap, a film's efficiency would be 3.7%.", "Spin–orbit coupling, which is left out, narrows the least direct gap by 0.44 eV, and may move the onsets by as much. The Abbe number would be lower, with the edge so near to blue light. A solar cell's efficiency could be far from this one."]}, "run_times": {"this_property": ["HSE06 single point with band energies (10 atoms, 25 k-points, bands at 7 k-points): 20 s on 16 vCPUs (AMD EPYC).", "r²SCAN+rVV10 single point with independent-particle optics (10 atoms, 40 k-points, 20-point k-mesh for the optics, 145 bands, k·p interpolation between the k-points): 2.6 min on 4 vCPUs (Intel Xeon).", "r²SCAN+rVV10 single point with independent-particle optics (10 atoms, 40 k-points, 1 k-point for the optics, 28 empty bands): 73 s on 4 vCPUs (Intel Xeon).", "Together these used 21 vCPU-minutes."]}}